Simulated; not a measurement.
{"subject": "A step of wet etching: the Si–H bond of Si(OSiH₃)₂(SiH₃)–H, attacked in water by peracetic acid, as an oxidant, with 3 further water molecules", "context": "The cluster is a free molecule that stands for one site of silicon's native oxide, with no lattice to hold it. The etchant is met in mixtures of HF, H₂O₂ and acetic acid. Clusters and etchants are crossed systematically, so this needn't be a workable etch, and one step's rate isn't a film's etch rate.", "cluster_smiles": "[SiH3]O[Si:1]([SiH3])(O[SiH3])[H:2]", "etchant_smiles": "[OH:3][O:4]C(C)=O", "numbered_atoms": "1 is the centre, 2 leaves it, and 3 or an atom like it attacks, and parts from 4. Protons on N, O, S and halogens are free to move, so the names are of the starting forms.", "total_charge": 0, "method": {"search": "A learned potential (OrbMol-v2), with a correction for the solvent that we fitted to DFT, searched at random for the complexes, intermediates and saddles, with protons passing directly or by way of the other molecules. It kept only paths on which the named etchant breaks the named bond, though a water may bind the centre too, and which leave the cluster's other bonds whole. So an attack by another of the molecules, on another bond or on a capping group may be faster. Most of that search ran on a quicker network that we taught to copy the potential, which then refined the lowest. All structures are closed shells, so no path by way of radicals, or of the solid's own electrons and holes, was searched.", "structures_and_vibrations": "B3LYP-D4 in PySCF, in a C-PCM continuum of water with SMD's radii (but at least 2 Å for metals), then converged the lowest candidates, followed each saddle downhill to both its ends by relaxations in short steps, and gave the vibrations, by differences of its forces. Its basis is def2-SVP on H to F, and def2-TZVP on heavier atoms without the main groups' f functions, with diffuse functions on N, chalcogens and halogens. Every structure, vibration and energy here is from DFT or beyond. ", "energies": "Final energies are single points by PySCF, in the def2-TZVPD basis with density fitting, in SMD's continuum of water at 25 °C, with SMD18's radii for Br and I and at least 2 Å for each metal. Elements past Kr have def2's scalar-relativistic core potentials, and there is no other relativity, no spin–orbit coupling and no counterpoise correction. The second continuum is C-PCM, with 1.2 times the van der Waals radii (1.32 Å for H, and at least 2.4 Å for metals) and no surface tensions. The values in a vacuum are on the same structures. There most ions with two or more negative charges don't bind their last electrons, which only the basis holds in. CCSD(T) is a composite estimate of its basis limit in a vacuum, with ωB97M-V's solvation energy added: Hartree–Fock in quadruple zeta, MP2's correlation extrapolated from triple and quadruple zeta (both by PySCF), and Psi4's DLPNO-CCSD(T) less its local MP2 in triple zeta, with its normal cut-offs, but for a tight one on pairs and looser ones on triples. The bases are jun-cc-pV(n+d)Z for H, B to F and Al to Cl, cc-pwCVnZ for the d block, and aug-cc-pwCVnZ less its highest diffuse shell for the heavier p block, with core potentials from Cu on. The d block's outer cores and the heavier p block's d shells are correlated, and other cores are frozen. On 14 small reactions of ours, the local approximation was 0.014 eV (0.6% of their mean size) from canonical CCSD(T) on average, and at most 0.04 eV (3%), and bound every complex a little too weakly.", "charges_and_bond_orders": "Charges, Wiberg's bond orders (both in intrinsic atomic orbitals) and frontier levels are ωB97M-V's in SMD. Atoms are numbered by their lines in that point's own structure, and angles are in degrees.", "free_energies": "A free energy adds to each method's energy the zero-point and thermal terms of a rigid rotor and harmonic oscillator, with Grimme's free-rotor entropy for soft modes, at 1 mol/L. Each state is the lowest arrangement that was found for it, with no symmetry number or entropy of conformers, so values are for one bond. Changes of conformer and of hydrogen bonds, the moves of protons away from an intermediate's centre or within the reactants' and products' complexes, and a metal's uptake of water are all taken to be fast.", "barriers_and_rates": "The barrier is the largest rise in free energy along the path, from the separate reactants, their complex, or any intermediate that is reached before that rise's top. B3LYP-D4, with estimated thermal terms, judges which minima off the path are so reached. But where such a minimum seemed deep enough to raise the barrier, and its way in lay within about 30 kJ/mol of that top, ωB97M-V at 25 °C settles it for all methods. Every method's barrier is along the path that is lowest by ωB97M-V, which needn't be its own lowest. Rates are Eyring's, with no tunnelling or recrossing. The continuum is that of pure water at 25 °C at every temperature, which is a rough stand-in for a hot or concentrated bath, and its own entropy is counted in the energy. Bringing molecules together costs a gas's entropy here, so a barrier from the separate reactants probably grows too fast with temperature, by roughly 15 kJ/mol in 100 K, and these rates give no reliable activation energy."}, "known_errors": "These calculations missed their check against measurements, in every method. On 31 measured rates of molecules in water, ωB97M-V's barriers are 13 kJ/mol (17%) off on average, which is over a hundredfold in rate. It orders 49 of 53 clearly different pairs of molecules' rates rightly, but its differences are about as far off as the measured ones are large. Against 19 etch rates of Si, Ge and their compounds, each taken as one site's barrier, it's 27 kJ/mol (30%) off, and orders only 16 of 21 clear pairs rightly, so it doesn't predict selectivities. Its 22 activation energies are 30 kJ/mol (51%) too low on average. No molecule tested an oxidation, fluoride's attack on Si, or any bond of Si or Ge but Si–O, and nothing tested HfO₂, ZrO₂, a low-k film or any III–V compound but AlN. For Si–Si and Si–H bonds, ωB97M-V's barriers are 4 kJ/mol (5%) off on average against five etch rates of silicon, in baths with no oxidant. In our oxidations by peroxides, ωB97M-V is on average 14 kJ/mol (about 12% of the barrier) above CCSD(T) at 100 highest saddles whose O–O is over 1.7 Å, by up to 49, but on average level with it at 292 shorter ones. So a barrier with a long O–O is probably too high, and its choice between two mechanisms with unlike O–O lengths is unreliable. The products' complex is the lowest oxidised form that was found, which may lie further steps beyond the last saddle. In our own tests, three new searches in place of the one, with an earlier and less thorough way of following them up, moved 102 barriers by 4 kJ/mol (6%) on average, 13 of them by over 10, and by at most 26. Converging and vibrating the structures again in a triple-zeta basis on every atom moved 21 smaller cases' barriers by 1.2 kJ/mol (1.4%) on average, and by at most 4. The forces leave out the grid's response. Adding it, on a finer grid, moved 34 structures' free energies by 0.3 kJ/mol on average (0.4% of a typical barrier), and by at most 3.", "separate_reactants": {"about": "The zero of every level is the cluster alone at 1 mol/L, and the etchant together with its waters at 1 mol/L, each in the continuum.", "cluster": {"centre": "Si3", "centre's_charge": 1.24, "centre's_neighbours": [{"atoms": "Si3–H10", "group": "H, which leaves", "length_ang": 1.479, "bond_order": 0.88, "charge": -0.18}, {"atoms": "Si3–O2", "group": "O(Si)", "length_ang": 1.641, "bond_order": 0.73, "charge": -1.01, "hydrogen_bonds_accepted": 0, "angle_from_the_leaving_atom": 107}, {"atoms": "Si3–Si4", "group": "SiH₃", "length_ang": 2.351, "bond_order": 0.93, "charge": 0.31, "angle_from_the_leaving_atom": 114}, {"atoms": "Si3–O5", "group": "O(Si)", "length_ang": 1.641, "bond_order": 0.73, "charge": -1.01, "hydrogen_bonds_accepted": 0, "angle_from_the_leaving_atom": 107}], "highest_filled_eV": -9.711, "lowest_empty_eV": 0.897}, "etchant_with_its_waters": {"molecules": "C₂H₄O₃ + 3 H₂O", "highest_filled_eV": -11.032}}, "mechanism": "oxidation in several steps", "lowest_path_found": [{"point": "the reactants' complex", "molecules": "Si₄H₁₀O₂ + C₂H₄O₃ + 3 H₂O", "free_energy_at_25_C_kJ_per_mol": {"ωB97M-V": 27.4, "PBE0-D3(BJ)": 27.4, "r²SCAN-D4": 27.3, "LC-ωPBE-D3(BJ)": 27.3, "ωB97M-V in C-PCM": 35.9}, "energy_without_thermal_terms_by_ωB97M-V_kJ_per_mol": -36.4, "centre": "Si3", "centre's_charge": 1.22, "centre's_neighbours": [{"atoms": "Si3–H7", "group": "H, which leaves", "length_ang": 1.484, "bond_order": 0.87, "charge": -0.18}, {"atoms": "Si3–O2", "group": "O(Si)", "length_ang": 1.652, "bond_order": 0.72, "charge": -1.0, "hydrogen_bonds_accepted": 1, "angle_from_the_leaving_atom": 108}, {"atoms": "Si3–Si4", "group": "SiH₃", "length_ang": 2.345, "bond_order": 0.94, "charge": 0.34, "angle_from_the_leaving_atom": 114}, {"atoms": "Si3–O5", "group": "O(Si)", "length_ang": 1.638, "bond_order": 0.73, "charge": -1.01, "hydrogen_bonds_accepted": 0, "angle_from_the_leaving_atom": 109}]}, {"point": "saddle 1", "what": "Between the two ends of its descents, Si3–O8 forms, H30 moves from O15 to O13 and H34 moves from O8 to O15.", "unstable_mode_per_cm": "474i", "that_mode_mostly_changes": ["O15–H30", "O13–H30"], "free_energy_at_25_C_kJ_per_mol": {"ωB97M-V": 67.7, "PBE0-D3(BJ)": 65.0, "r²SCAN-D4": 56.0, "LC-ωPBE-D3(BJ)": 66.1, "ωB97M-V in C-PCM": 83.9}, "energy_without_thermal_terms_by_ωB97M-V_kJ_per_mol": 5.4, "centre": "Si3", "centre's_charge": 1.19, "centre's_neighbours": [{"atoms": "Si3–H7", "group": "H, which leaves", "length_ang": 1.487, "bond_order": 0.85, "charge": -0.19}, {"atoms": "Si3–O2", "group": "O(Si)", "length_ang": 1.745, "bond_order": 0.56, "charge": -1.04, "hydrogen_bonds_accepted": 0, "angle_from_the_leaving_atom": 93}, {"atoms": "Si3–Si4", "group": "SiH₃", "length_ang": 2.352, "bond_order": 0.91, "charge": 0.3, "angle_from_the_leaving_atom": 125}, {"atoms": "Si3–O5", "group": "O(Si)", "length_ang": 1.698, "bond_order": 0.64, "charge": -0.99, "hydrogen_bonds_accepted": 1, "angle_from_the_leaving_atom": 117}, {"atoms": "Si3–O8", "group": "O(O)", "length_ang": 1.942, "bond_order": 0.39, "charge": -0.49, "hydrogen_bonds_accepted": 1, "angle_from_the_leaving_atom": 78}], "other_changing_bonds": [{"atoms": "O8–H34", "length_ang": 1.568, "bond_order": 0.17}, {"atoms": "O13–H30", "length_ang": 1.189, "bond_order": 0.44}, {"atoms": "O15–H30", "length_ang": 1.228, "bond_order": 0.4}]}, {"point": "intermediate 1", "what": "an adduct", "molecules": "Si₄C₂H₁₃O₅⁻ + H₃O⁺ + 2 H₂O", "free_energy_at_25_C_kJ_per_mol": {"ωB97M-V": 62.9, "PBE0-D3(BJ)": 64.1, "r²SCAN-D4": 53.4, "LC-ωPBE-D3(BJ)": 63.2, "ωB97M-V in C-PCM": 73.7}, "energy_without_thermal_terms_by_ωB97M-V_kJ_per_mol": -0.8, "centre": "Si3", "centre's_charge": 1.21, "centre's_neighbours": [{"atoms": "Si3–H7", "group": "H, which leaves", "length_ang": 1.487, "bond_order": 0.84, "charge": -0.2}, {"atoms": "Si3–O2", "group": "O(Si)", "length_ang": 1.832, "bond_order": 0.45, "charge": -0.98, "hydrogen_bonds_accepted": 1, "angle_from_the_leaving_atom": 90}, {"atoms": "Si3–Si4", "group": "SiH₃", "length_ang": 2.356, "bond_order": 0.9, "charge": 0.28, "angle_from_the_leaving_atom": 125}, {"atoms": "Si3–O5", "group": "O(Si)", "length_ang": 1.667, "bond_order": 0.68, "charge": -1.0, "hydrogen_bonds_accepted": 0, "angle_from_the_leaving_atom": 120}, {"atoms": "Si3–O8", "group": "O(O)", "length_ang": 1.863, "bond_order": 0.46, "charge": -0.52, "hydrogen_bonds_accepted": 1, "angle_from_the_leaving_atom": 81}]}, {"point": "saddle 2", "what": "Between the two ends of its descents, H7–O8 forms, Si3–H7 breaks, O8–O9 breaks and H34 moves from O14 to O12.", "unstable_mode_per_cm": "486i", "that_mode_mostly_changes": ["H7–O8", "O8–O9"], "free_energy_at_25_C_kJ_per_mol": {"ωB97M-V": 101.5, "PBE0-D3(BJ)": 85.9, "r²SCAN-D4": 55.5, "LC-ωPBE-D3(BJ)": 114.5, "ωB97M-V in C-PCM": 114.3}, "energy_without_thermal_terms_by_ωB97M-V_kJ_per_mol": 30.0, "centre": "Si3", "centre's_charge": 1.26, "centre's_neighbours": [{"atoms": "Si3–H7", "group": "H, which leaves", "length_ang": 1.573, "bond_order": 0.61, "charge": -0.2}, {"atoms": "Si3–O2", "group": "O(Si)", "length_ang": 1.73, "bond_order": 0.56, "charge": -1.0, "hydrogen_bonds_accepted": 1, "angle_from_the_leaving_atom": 161}, {"atoms": "Si3–Si4", "group": "SiH₃", "length_ang": 2.356, "bond_order": 0.89, "charge": 0.28, "angle_from_the_leaving_atom": 94}, {"atoms": "Si3–O5", "group": "O(Si)", "length_ang": 1.704, "bond_order": 0.62, "charge": -1.0, "hydrogen_bonds_accepted": 1, "angle_from_the_leaving_atom": 90}, {"atoms": "Si3–O8", "group": "O(O)", "length_ang": 1.724, "bond_order": 0.64, "charge": -0.53, "hydrogen_bonds_accepted": 0, "angle_from_the_leaving_atom": 67}], "other_changing_bonds": [{"atoms": "H7–O8", "length_ang": 1.822, "bond_order": 0.15}, {"atoms": "O8–O9", "length_ang": 1.618, "bond_order": 0.74}]}, {"point": "the products' complex", "molecules": "Si₄H₁₀O₃ + C₂H₄O₂ + 3 H₂O", "free_energy_at_25_C_kJ_per_mol": {"ωB97M-V": -437.6, "PBE0-D3(BJ)": -432.0, "r²SCAN-D4": -431.6, "LC-ωPBE-D3(BJ)": -438.9, "ωB97M-V in C-PCM": -430.5}, "energy_without_thermal_terms_by_ωB97M-V_kJ_per_mol": -511.3, "centre": "Si3", "centre's_charge": 1.53, "centre's_neighbours": [{"atoms": "Si3–H7", "group": "H(O), which leaves", "length_ang": 4.44, "bond_order": 0, "charge": 0.41}, {"atoms": "Si3–O2", "group": "O(Si)", "length_ang": 1.635, "bond_order": 0.71, "charge": -1.01, "hydrogen_bonds_accepted": 0}, {"atoms": "Si3–Si4", "group": "SiH₃", "length_ang": 2.337, "bond_order": 0.91, "charge": 0.32}, {"atoms": "Si3–O5", "group": "O(Si)", "length_ang": 1.633, "bond_order": 0.73, "charge": -1.01, "hydrogen_bonds_accepted": 0}, {"atoms": "Si3–O15", "group": "OH", "length_ang": 1.641, "bond_order": 0.77, "charge": -0.9, "hydrogen_bonds_accepted": 1}]}], "barrier": {"at_25_C_kJ_per_mol": {"ωB97M-V": 101.5, "PBE0-D3(BJ)": 85.9, "r²SCAN-D4": 56.0, "LC-ωPBE-D3(BJ)": 114.5, "ωB97M-V in C-PCM": 114.3}, "range_over_the_methods_kJ_per_mol": 58.5, "that_range_as_percent_of_ωB97M-V's_barrier": 58, "by_ωB97M-V_it_runs": "from the separate reactants to saddle 2", "its_parts_by_ωB97M-V_kJ_per_mol": {"energy_in_a_vacuum": 40.2, "the_continuum": -10.2, "zero_point_energy": 6.5, "thermal_enthalpy": -5.3, "minus_T_times_entropy": 70.3}, "the_same_rise_by_the_structures'_B3LYP-D4_kJ_per_mol": 88.2}, "rates": [{"celsius": 25, "barrier_by_ωB97M-V_kJ_per_mol": 101.5, "log10_of_the_rate_per_second_with_1_mol_per_L_of_etchant": {"ωB97M-V": -5.0, "PBE0-D3(BJ)": -2.2, "r²SCAN-D4": 3.0, "LC-ωPBE-D3(BJ)": -7.3, "ωB97M-V in C-PCM": -7.2}, "log10_of_the_dilute_rate_constant_from_the_separate_reactants_by_ωB97M-V_L_per_mol_s": -5.0}, {"celsius": 80, "barrier_by_ωB97M-V_kJ_per_mol": 113.9, "log10_of_the_rate_per_second_with_1_mol_per_L_of_etchant": {"ωB97M-V": -4.0, "PBE0-D3(BJ)": -1.7, "r²SCAN-D4": 2.8, "LC-ωPBE-D3(BJ)": -5.9, "ωB97M-V in C-PCM": -5.9}}], "net_reaction": {"about": "That bond's reaction with the neutral reagent, between separate molecules in the continuum with no explicit water, each at 1 mol/L but for water, which is pure. The path's own products may differ from these, as by taking up water. Against eight measured equilibria, ωB97M-V's net reactions are 28 kJ/mol (109%) too favourable for the four in which HF replaces a borate's OH, and 6 (47%) off on average for the rest.", "smiles": "CC(=O)OO + [SiH3]O[SiH]([SiH3])O[SiH3] >> CC(=O)O + O[Si]([SiH3])(O[SiH3])O[SiH3]", "free_energy_at_25_C_kJ_per_mol": {"ωB97M-V": -452.6, "PBE0-D3(BJ)": -442.9, "r²SCAN-D4": -440.7, "LC-ωPBE-D3(BJ)": -453.3, "CCSD(T)": -461.1, "ωB97M-V in C-PCM": -447.9}, "energy_without_thermal_terms_by_ωB97M-V_kJ_per_mol": -462.7}, "other_saddles_or_held_points": {"about": "These are the structures' own B3LYP-D4 energies, with no thermal terms, above the reactants' complex. None is on the paths above.", "list": [{"between": ["intermediate 1", "an adduct"], "is_a_saddle": true, "energy_kJ_per_mol": 41.0, "changing_bonds_ang": ["O–H 1.26", "O–H 1.16"]}]}, "starts_in_the_search": 7802, "series": ["Si–H, with SiH₃ or OSiH₃ on the centre, in which what changes is the number of OSiH₃ groups on the centre", "Si(OSiH₃)₂(SiH₃)–H with each etchant"], "structures_ang": {"the separate cluster": ["Si -0.130 -2.521 0.706", "O -0.187 -1.541 -0.617", "Si -0.222 -0.019 -1.230", "Si -2.047 1.151 -0.322", "O 1.175 0.759 -0.861", "Si 2.127 1.476 0.278", "H 1.213 -2.439 1.330", "H -1.158 -2.097 1.688", "H -0.397 -3.907 0.261", "H -0.267 -0.149 -2.703", "H -3.322 0.463 -0.657", "H -2.097 2.537 -0.858", "H -1.918 1.218 1.158", "H 3.106 2.340 -0.419", "H 1.288 2.294 1.187", "H 2.836 0.436 1.060"], "the reactants' complex": ["Si 0.630 -0.295 3.339", "O -0.262 -0.604 1.972", "Si -1.664 -0.140 1.231", "Si -2.931 -2.069 0.818", "O -1.262 0.577 -0.187", "Si -1.813 1.204 -1.612", "H -2.330 0.857 2.107", "O 2.935 -0.027 -0.230", "O 2.251 0.966 0.538", "C 1.587 1.864 -0.220", "C 1.018 2.952 0.636", "O 1.510 1.796 -1.431", "O 0.233 -2.362 -2.236", "O 1.749 -0.325 -3.250", "O 1.412 -2.091 0.189", "H 0.685 1.165 3.581", "H -0.008 -0.966 4.496", "H 1.983 -0.844 3.118", "H -3.301 -2.729 2.098", "H -2.129 -3.017 0.000", "H -4.173 -1.728 0.076", "H -1.096 0.565 -2.735", "H -3.266 0.931 -1.733", "H -1.584 2.666 -1.621", "H -0.705 -2.119 -2.249", "H 0.114 3.350 0.159", "H 0.801 2.599 1.651", "H 1.768 3.758 0.699", "H 0.706 -1.607 -2.668", "H 2.349 -0.849 -0.074", "H 1.738 0.387 -2.573", "H 1.381 0.086 -4.047", "H 0.764 -1.717 0.816", "H 0.912 -2.230 -0.657"], "saddle 1": ["Si 3.118 -1.605 -1.448", "O 2.414 -0.134 -1.351", "Si 1.038 0.503 -0.488", "Si 2.366 1.196 1.326", "O 0.258 -0.998 -0.337", "Si -0.277 -2.012 0.848", "H 0.628 1.372 -1.622", "O -0.526 1.406 0.226", "O -0.905 0.884 1.513", "C -1.246 1.836 2.402", "C -1.570 1.219 3.732", "O -1.268 3.023 2.145", "O -2.087 0.313 -3.352", "O -0.642 -1.772 -2.845", "O -2.689 1.173 -1.175", "H 4.519 -1.436 -1.912", "H 2.412 -2.488 -2.416", "H 3.140 -2.301 -0.132", "H 1.670 1.771 2.509", "H 3.316 2.238 0.839", "H 3.204 0.062 1.813", "H 0.423 -1.741 2.125", "H 0.026 -3.397 0.410", "H -1.742 -1.887 1.033", "H 0.112 -1.936 -3.432", "H -0.752 1.469 4.426", "H -2.496 1.669 4.117", "H -1.670 0.129 3.667", "H -1.486 -0.500 -3.217", "H -2.380 0.736 -2.281", "H -0.250 -1.558 -1.968", "H -1.556 0.982 -3.817", "H -3.256 0.525 -0.727", "H -1.844 1.261 -0.611"], "intermediate 1": ["Si 3.477 -1.056 -0.499", "O 2.060 -0.435 -1.085", "Si 0.706 0.353 -0.134", "Si -0.532 -1.649 -0.220", "O 1.693 0.510 1.201", "Si 1.795 0.849 2.798", "H 0.648 1.443 -1.143", "O -0.687 1.360 0.583", "O -1.151 0.759 1.811", "C -2.485 0.809 1.966", "C -2.893 0.127 3.239", "O -3.236 1.326 1.163", "O -0.952 0.024 -3.734", "O 1.516 -0.349 -3.508", "O -2.241 1.406 -1.799", "H 4.130 -1.766 -1.629", "H 3.232 -2.024 0.597", "H 4.395 0.005 -0.018", "H 0.108 -2.670 0.660", "H -0.518 -2.219 -1.596", "H -1.960 -1.551 0.192", "H 1.150 -0.213 3.609", "H 1.176 2.158 3.123", "H 3.236 0.906 3.146", "H 0.476 -0.178 -3.591", "H -3.616 0.764 3.768", "H -3.397 -0.815 2.971", "H -2.032 -0.093 3.883", "H -1.395 -0.838 -3.779", "H -1.397 0.512 -2.987", "H 1.786 -0.392 -2.477", "H 1.977 0.407 -3.910", "H -3.167 1.131 -1.727", "H -1.902 1.396 -0.877"], "saddle 2": ["Si 0.257 -0.894 2.528", "O 0.219 -0.876 0.881", "Si -1.030 -0.899 -0.316", "Si -2.544 -2.461 0.590", "O -0.008 -1.592 -1.491", "Si 1.116 -2.802 -1.357", "H -2.016 -0.424 -1.446", "O -1.440 0.771 -0.196", "O -0.962 1.557 1.135", "C -0.474 2.743 0.878", "C -0.140 3.512 2.129", "O -0.292 3.203 -0.252", "O 0.251 0.197 -3.540", "O 1.235 1.928 -1.949", "O 2.348 0.609 -0.088", "H -1.111 -0.793 3.094", "H 1.087 0.230 3.021", "H 0.865 -2.169 2.985", "H -3.011 -3.379 -0.487", "H -3.751 -1.767 1.123", "H -2.001 -3.308 1.691", "H 0.647 -3.823 -0.388", "H 1.264 -3.414 -2.698", "H 2.430 -2.273 -0.919", "H 3.051 0.001 -0.365", "H -0.425 2.971 3.039", "H -0.656 4.483 2.087", "H 0.945 3.702 2.131", "H -0.615 0.437 -3.908", "H 0.795 1.272 -2.616", "H 0.074 -0.538 -2.904", "H 1.746 1.365 -1.244", "H 1.628 0.036 0.271", "H 0.519 2.394 -1.419"], "the products' complex": ["Si 0.704 1.303 2.189", "O 0.448 0.035 1.173", "Si 0.927 -1.353 0.454", "Si 2.481 -2.484 1.782", "O -0.411 -2.254 0.200", "Si -1.991 -2.537 0.577", "H 3.823 1.383 -1.506", "O 3.051 1.379 -0.920", "O -1.227 2.296 -0.425", "C -2.128 1.339 -0.504", "C -3.227 1.462 0.511", "O -2.076 0.423 -1.325", "O 0.735 2.292 -2.126", "O -0.022 -0.257 -2.936", "O 1.633 -1.030 -0.992", "H -0.590 1.693 2.792", "H 1.645 0.885 3.259", "H 1.283 2.446 1.450", "H 1.899 -2.757 3.123", "H 2.858 -3.778 1.154", "H 3.709 -1.664 1.958", "H -2.524 -1.448 1.426", "H -2.074 -3.821 1.313", "H -2.773 -2.640 -0.675", "H 1.590 2.088 -1.675", "H -2.802 1.307 1.515", "H -4.009 0.716 0.326", "H -3.650 2.478 0.485", "H -0.469 2.220 -1.107", "H 0.574 1.501 -2.681", "H -0.842 -0.041 -2.423", "H -0.291 -0.838 -3.664", "H 1.043 -0.805 -1.767", "H 2.702 0.461 -0.959"]}, "run_times": ["search by a learned potential (OrbMol-v2) plus a model of solvation (34 atoms): 1,019 s on 32 vCPUs (AMD EPYC).", "convergence of saddles, with the descents to their ends, by B3LYP-D4 in C-PCM water, in PySCF, 4 runs (34 atoms): 991 to 2,409 s each on 16 vCPUs (AMD EPYC, Intel Xeon).", "relaxation of the lowest candidates by B3LYP-D4 in C-PCM water, in PySCF, 3 runs (34 atoms): 681 to 886 s each on 16 vCPUs (AMD EPYC, Intel Xeon).", "vibrations by B3LYP-D4 in C-PCM water, in PySCF, 5 runs (34 atoms): 982 to 1,540 s each on 32 vCPUs (AMD EPYC, Intel Xeon).", "search by a learned potential (OrbMol-v2) plus a model of solvation, 3 runs (16 to 18 atoms): 148 to 634 s each on 16 vCPUs (AMD EPYC).", "relaxation of the lowest candidates by B3LYP-D4 in C-PCM water, in PySCF, 4 runs (8 to 18 atoms): 30 to 246 s each on 4 vCPUs (AMD EPYC).", "vibrations by B3LYP-D4 in C-PCM water, in PySCF, 3 runs (16 to 18 atoms): 169 to 214 s each on 16 vCPUs (AMD EPYC).", "search by a learned potential (OrbMol-v2) plus a model of solvation, 2 runs (8 to 9 atoms): 22 to 279 s each on 4 vCPUs (AMD EPYC).", "vibrations by B3LYP-D4 in C-PCM water, in PySCF, 2 runs (8 to 9 atoms): 50 to 58 s each on 4 vCPUs (AMD EPYC).", "relaxation of the lowest candidates by B3LYP-D4 in C-PCM water, in PySCF (17 atoms): 199 s on 8 vCPUs (AMD EPYC).", "def2-TZVPD single points in PySCF, in four functionals in SMD water, and in ωB97M-V also in C-PCM and a vacuum, 5 runs (34 atoms): 1,037 to 1,300 s each on 8 vCPUs (AMD EPYC, Intel Xeon).", "def2-TZVPD single points in PySCF, in four functionals in SMD water, and in ωB97M-V also in C-PCM and a vacuum, 5 runs (8 to 18 atoms): 44 to 329 s each on 4 vCPUs (AMD EPYC)."]}